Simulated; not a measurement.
{"formula": "Sr4Au3Zn", "space_group": "Pmm2", "property": "orbital make-up of the electronic states", "method": {"name": "r²SCAN, with Löwdin's projections of the states", "program": "our DFT code", "known_error": "In our tests on 61 crystals, our DFT code and VASP agreed within 0.05 eV on a centre and 1 point on a share nine times in ten, but another choice of orbitals often changes a share by 10 to 60% of itself, and typically moves a centre by 0.1 eV, or by 0.3 for an early metal's d and 0.7 for a metal's p."}, "notes": ["Our DFT code projects the states on free atoms' orbitals, made orthogonal by Löwdin's method, and our own script averages over energy, so counts and shares are approximate.", "A shell's centre is the mean energy of the middle 80% of its filled states, over all its element's atoms, and its marks are the means around their 10% and 90% points. Its count includes its share of the bonds, so a formally empty shell has one too.", "In our tests against measurement (in arXiv:1505.05245 and arXiv:2007.11150), r²SCAN put the d states of Zn and Cd 1.6 to 3.2 eV too high.", "Energies are from the Fermi level, and states are counted down to −12 eV, or −17 for Zn 3d. A shell may have gaps between its marks, so its centre is a mean and needn't be a level. Weight in a distant band can pull a mark far out, and the centre too.", "Densities of states are of both spins, and are converged to about 5%, except beside narrow peaks and in dips. Those at the Fermi level are averaged over about 0.1 eV, so beside a steep edge they take in its tail.", "The empty d shell of Sr is projected on for the shares, and not for the counts.", "The d shell of Sr is wide enough to take in part of the neighbours' states, so its weight at the Fermi level can be too high.", "These states are calculated without spin–orbit coupling, which would split Au 5d."], "caution": "Some of these results are doubtful; see the notes after them.", "structure": {"cell": {"a": 4.386, "b": 4.64, "c": 11.736}, "sites": [["Sr", "1a", 0, 0, 0], ["Sr", "1b", 0, 0.5, 0.2869], ["Sr", "1c", 0.5, 0, 0.5034], ["Sr", "1d", 0.5, 0.5, 0.7772], ["Au", "1a", 0, 0, 0.7196], ["Au", "1b", 0, 0.5, 0.5642], ["Au", "1c", 0.5, 0, 0.2047], ["Zn", "1d", 0.5, 0.5, 0.0819]], "relaxed_in": "r²SCAN", "starting_structure": "a calculated one from the Alexandria database"}, "values": {"filled_shells": {"Au 5d": {"electrons_per_atom": 9.9, "centre_eV": -4.73, "lower_mark_eV": -5.4, "upper_mark_eV": -4.0}, "Zn 3d": {"electrons_per_atom": 10.0, "centre_eV": -7.48, "lower_mark_eV": -7.5, "upper_mark_eV": -7.4}}, "states_at_the_fermi_level_per_eV_per_atom": 0.55, "mean_states_per_eV_per_atom_in_ranges_from_the_fermi_level": {"−1.5 to 0 eV": 0.39, "−0.3 to 0 eV": 0.6, "0 to 0.3 eV": 0.52, "0 to 1.5 eV": 0.78}, "shares_at_the_fermi_level_percent": {"Sr 4d": 57, "Au 5d": 3, "the rest": 40}, "states_at_the_fermi_level_per_eV_per_atom_of_its_element": {"Sr 4d": 0.63, "Au 5d": 0.039, "Zn 3d": 0.005}}, "ground_state": {"method": "r²SCAN", "program": "our DFT code", "energy_above_hull_meV_per_atom": 4, "magnetic_order": "none"}, "notes_on_the_results": {"notes": ["Within 1.5 eV of the Fermi level the density of states, per eV and atom and averaged over about 0.1 eV, is highest (0.98) at +0.70 eV. Within 1.5 eV of the Fermi level it is lowest (0.17) at the lower end of that range.", "The rest of the states lies in shells that aren't named, such as most elements' outer s, or in no orbital, as between the atoms. At the Fermi level it is so large that the named shells are a poor description. Most metals' empty p shells aren't projected on, so their neighbours' counts and shares take in part of that weight."]}, "run_times": {"this_property": ["Our DFT code, r²SCAN single point with density of states, 2 runs (8 atoms, 192 k-points, 1,260-point k-mesh for the density of states): 45 to 47 s each on 16 vCPUs (AMD EPYC).", "Of these, the runs added for the analysis of the shells (methods run: r²SCAN) used 13 vCPU-minutes.", "Of these, the runs added for the analysis of the Fermi level (methods run: r²SCAN) used 12 vCPU-minutes.", "A calculation may also rest on runs that weren't added for it."]}}